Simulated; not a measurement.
{"material": "amorphous Si₀.₅Ti₀.₅O₁.₂₂N₀.₅₂ on GaN", "family": "amorphous insulators on GaN and silicon carbide", "design": {"channel": "GaN", "host": "Ti", "guest": "Si", "share": 0.5, "nitrogen": 0.3}, "what": "one cell of amorphous Si₀.₅Ti₀.₅O₁.₂₂N₀.₅₂", "formula": "Ti21N22O51Si21", "method": "Quenched from the melt with the learned potential PET-MAD, which also gave the vibrations, and relaxed with its cell in r²SCAN (our DFT code). The gap with vibrations is from one snapshot, so its difference from the gap at rest is noisy. A gap is at Γ. It passes over one filled level for every 20 anions, and up to as many empty ones that are spread over fewer than ten atoms. The optical permittivity is from r²SCAN in VASP.", "check_against_measurements": {"summary": "Barriers for holes were compared with 18 photoemission values from three groups, mostly of simple oxides on GaN. A change of insulator within one group's values was 0.63 eV off, against 1.03 eV for predicting no change, but among the metal oxides alone it was hardly better than predicting no change. Barriers for electrons failed the same check (1.6 eV off, no better than no change), and oxynitrides, the interface's own dipole and the other properties are unchecked.", "properties": {"barrier for holes": {"bar": "missed, with an error in a change of 0.63 eV, where 0.5 was allowed and predicting no change gives 1.03", "least_change_taken_as_resolved": "0.65 eV"}}, "failed": {"barrier for electrons": "an error in a change of 1.63 eV, against a bar of 0.50 and 1.60 for predicting no change"}}, "known_limit": "Against 12 measured cases on GaN and SiC, ten of this method's conduction edges were within about 0.8 eV, as often high as low. MgO's was about 3 eV too low, and that of an oxide of Al and Ti 1.5 eV too high. So a change in the barrier for electrons between insulators was no better than predicting none.", "caveats": ["By our own rule, a cell is partly crystallised if its cations' strongest Bragg peak is over half a perfect crystal's. Glassy ones have 0.15 to 0.4 of it, and some lie between.", "The hybrid's gaps of these glasses can miss those of real films by about 2 eV either way. Silica's is 9.9 eV against a measured 8.9 (Afanas'ev and Stesmans, 2000), and MgO's barriers on GaN are 2.3 eV for holes and 0.1 for electrons, against a measured 1.2 and 2.8 (Supardan and colleagues, 2019)."], "quench_ps": 14.4, "partly_crystallised": false, "density_g_cm3": 2.753, "optical_permittivity_zz": 3.607, "gap_ev": {"r2scan": 2.796, "hse06": 3.879, "dielectric_dependent_pbe0": 4.886, "dielectric_dependent_pbe0_with_vibrations": 4.673}, "cations": {"Si": {"anions_around": 4.0, "median_bond_angstrom": 1.652}, "Ti": {"anions_around": 4.571, "median_bond_angstrom": 1.895}}, "largest_force_left_ev_angstrom": 0.03, "structure_from_learned_potential": {"lattice_angstrom": [[11.766, 0.0, 0.0], [0.0, 11.766, 0.0], [0.0, 0.0, 11.766]], "sites_fractional": [["Ti", 0.7958, 0.4864, 0.6077], ["Si", 0.7356, 0.8822, 0.1345], ["Si", 0.9027, 0.2091, 0.0488], ["Si", 0.0454, 0.2434, 0.2767], ["Ti", 0.3926, 0.2385, 0.4543], ["O", 0.219, 0.939, 0.3778], ["O", 0.0896, 0.5196, 0.4438], ["N", 0.4575, 0.9382, 0.7501], ["Ti", 0.0199, 0.5416, 0.6959], ["O", 0.3222, 0.7403, 0.7381], ["O", 0.6049, 0.7688, 0.3723], ["N", 0.053, 0.005, 0.5144], ["Si", 0.1347, 0.9143, 0.594], ["O", 0.6364, 0.2795, 0.642], ["O", 0.4551, 0.0407, 0.9993], ["O", 0.9432, 0.2877, 0.3561], ["O", 0.0999, 0.8036, 0.1157], ["O", 0.6653, 0.7735, 0.7725], ["O", 0.9234, 0.582, 0.5674], ["Si", 0.1012, 0.0152, 0.3765], ["O", 0.2142, 0.0259, 0.1529], ["Ti", 0.3481, 0.7091, 0.5712], ["Si", 0.0711, 0.6995, 0.2044], ["Si", 0.512, 0.2757, 0.7052], ["O", 0.4488, 0.6832, 0.2413], ["O", 0.42, 0.2205, 0.6137], ["Ti", 0.8393, 0.6523, 0.4346], ["N", 0.1087, 0.0325, 0.968], ["O", 0.2606, 0.096, 0.7891], ["Si", 0.2656, 0.3328, 0.2055], ["O", 0.6615, 0.0599, 0.6477], ["Ti", 0.1548, 0.7662, 0.7583], ["Ti", 0.6448, 0.9273, 0.7355], ["O", 0.2947, 0.3525, 0.4724], ["O", 0.5967, 0.2156, 0.0044], ["N", 0.0201, 0.1656, 0.7427], ["N", 0.4863, 0.178, 0.806], ["Ti", 0.4716, 0.8904, 0.0454], ["N", 0.0565, 0.6552, 0.7911], ["Ti", 0.6342, 0.6952, 0.6398], ["O", 0.4829, 0.4063, 0.7376], ["Ti", 0.6914, 0.5547, 0.9204], ["N", 0.0874, 0.9126, 0.7302], ["Si", 0.5068, 0.0231, 0.3448], ["Ti", 0.1574, 0.4034, 0.5213], ["N", 0.8432, 0.1858, 0.5554], ["O", 0.768, 0.0042, 0.205], ["O", 0.7526, 0.1974, 0.3432], ["N", 0.4901, 0.6275, 0.6526], ["Ti", 0.1138, 0.0487, 0.812], ["Si", 0.525, 0.7937, 0.2631], ["O", 0.8079, 0.5922, 0.2892], ["O", 0.5405, 0.5668, 0.8907], ["N", 0.0077, 0.1924, 0.1465], ["O", 0.078, 0.2734, 0.5379], ["O", 0.7849, 0.2074, 0.7787], ["Si", 0.8312, 0.2677, 0.4342], ["Ti", 0.5136, 0.2713, 0.2532], ["O", 0.642, 0.032, 0.8896], ["O", 0.6791, 0.5367, 0.7417], ["N", 0.8302, 0.7901, 0.1872], ["O", 0.0048, 0.9743, 0.2898], ["O", 0.6975, 0.4095, 0.9586], ["N", 0.9007, 0.4326, 0.7312], ["N", 0.5623, 0.12, 0.2479], ["Ti", 0.1457, 0.6617, 0.4266], ["O", 0.393, 0.837, 0.4974], ["O", 0.4483, 0.9085, 0.2931], ["Si", 0.6973, 0.082, 0.2954], ["Ti", 0.3871, 0.0754, 0.7123], ["Si", 0.3257, 0.9546, 0.466], ["N", 0.6424, 0.9919, 0.3963], ["O", 0.8541, 0.0975, 0.9796], ["N", 0.8149, 0.8169, 0.4381], ["O", 0.2454, 0.2696, 0.0852], ["O", 0.3381, 0.8531, 0.098], ["O", 0.7913, 0.2685, 0.1063], ["Si", 0.8399, 0.6467, 0.1643], ["Ti", 0.3328, 0.5908, 0.2897], ["Si", 0.3791, 0.8374, 0.8236], ["Ti", 0.1506, 0.1383, 0.0771], ["O", 0.1536, 0.4646, 0.6615], ["N", 0.1702, 0.769, 0.571], ["O", 0.8007, 0.9552, 0.7896], ["O", 0.1222, 0.1474, 0.3435], ["O", 0.3354, 0.4505, 0.2129], ["N", 0.3061, 0.6139, 0.4518], ["N", 0.407, 0.0697, 0.4367], ["O", 0.2643, 0.9864, 0.5892], ["O", 0.7898, 0.3899, 0.4835], ["O", 0.948, 0.2935, 0.9482], ["N", 0.1934, 0.6473, 0.26], ["Si", 0.678, 0.8609, 0.4472], ["Si", 0.7793, 0.0027, 0.9151], ["Si", 0.5321, 0.5331, 0.7527], ["Ti", 0.1957, 0.9049, 0.0499], ["N", 0.0106, 0.7332, 0.3392], ["O", 0.7676, 0.8987, 0.0029], ["O", 0.9756, 0.6194, 0.1404], ["O", 0.3567, 0.2469, 0.275], ["N", 0.7199, 0.6119, 0.5303], ["N", 0.5965, 0.8427, 0.1454], ["O", 0.5237, 0.3002, 0.4044], ["Si", 0.5387, 0.1209, 0.9245], ["Si", 0.6721, 0.3158, 0.0579], ["O", 0.6321, 0.8474, 0.5788], ["O", 0.2526, 0.8584, 0.8883], ["Si", 0.7328, 0.1767, 0.6531], ["Ti", 0.9118, 0.8524, 0.3134], ["Ti", 0.0022, 0.1491, 0.5868], ["Ti", 0.9184, 0.2843, 0.7971], ["O", 0.5978, 0.3653, 0.1624], ["O", 0.4694, 0.7993, 0.9211], ["O", 0.7624, 0.6116, 0.0502], ["O", 0.1417, 0.3445, 0.2683]]}, "structure_after_r2scan": {"lattice_angstrom": [[11.93, -0.168, -0.257], [-0.168, 11.638, -0.174], [-0.257, -0.174, 11.823]], "sites_fractional": [["Ti", 0.7916, 0.4849, 0.6077], ["Si", 0.7304, 0.8791, 0.1361], ["Si", 0.9039, 0.2222, 0.0502], ["Si", 0.0476, 0.2467, 0.2822], ["Ti", 0.4015, 0.2405, 0.4569], ["O", 0.215, 0.9386, 0.3759], ["O", 0.087, 0.5259, 0.4916], ["N", 0.4537, 0.9392, 0.7482], ["Ti", 0.028, 0.5361, 0.668], ["O", 0.3205, 0.737, 0.7306], ["O", 0.6014, 0.7666, 0.3693], ["N", 0.0554, 0.0076, 0.5065], ["Si", 0.139, 0.9227, 0.5867], ["O", 0.6461, 0.2823, 0.6474], ["O", 0.4616, 0.036, 0.9934], ["O", 0.9489, 0.2846, 0.3635], ["O", 0.0976, 0.7931, 0.1142], ["O", 0.6646, 0.7775, 0.768], ["O", 0.9071, 0.5874, 0.5632], ["Si", 0.1011, 0.0157, 0.371], ["O", 0.2066, 0.012, 0.1586], ["Ti", 0.3536, 0.7127, 0.5694], ["Si", 0.0629, 0.6956, 0.2055], ["Si", 0.5232, 0.2734, 0.7062], ["O", 0.4372, 0.6817, 0.2382], ["O", 0.4332, 0.2081, 0.6137], ["Ti", 0.8195, 0.6497, 0.4363], ["N", 0.1126, 0.029, 0.9675], ["O", 0.2658, 0.1011, 0.7924], ["Si", 0.2648, 0.3322, 0.2158], ["O", 0.6696, 0.0611, 0.6457], ["Ti", 0.1582, 0.7712, 0.7457], ["Ti", 0.6507, 0.9316, 0.7342], ["O", 0.3075, 0.3517, 0.4884], ["O", 0.6095, 0.2037, 0.0173], ["N", 0.0283, 0.17, 0.7417], ["N", 0.4968, 0.1824, 0.8099], ["Ti", 0.4689, 0.8876, 0.0445], ["N", 0.0631, 0.6548, 0.7649], ["Ti", 0.6318, 0.6973, 0.634], ["O", 0.4846, 0.4046, 0.7254], ["Ti", 0.6815, 0.552, 0.9199], ["N", 0.0947, 0.9216, 0.7205], ["Si", 0.5046, 0.0226, 0.343], ["Ti", 0.1708, 0.3981, 0.5351], ["N", 0.8468, 0.1868, 0.5539], ["O", 0.7597, 0.0046, 0.2063], ["O", 0.753, 0.2, 0.3391], ["N", 0.488, 0.6298, 0.6461], ["Ti", 0.121, 0.0541, 0.8128], ["Si", 0.5216, 0.7901, 0.259], ["O", 0.7968, 0.5887, 0.2872], ["O", 0.5353, 0.5704, 0.8823], ["N", 0.0059, 0.1976, 0.1498], ["O", 0.0881, 0.2655, 0.5372], ["O", 0.7997, 0.2105, 0.7771], ["Si", 0.8353, 0.2676, 0.4339], ["Ti", 0.5193, 0.2745, 0.2597], ["O", 0.6451, 0.0313, 0.8853], ["O", 0.6757, 0.5386, 0.7417], ["N", 0.8249, 0.7893, 0.1902], ["O", 0.9999, 0.9728, 0.2851], ["O", 0.6792, 0.4057, 0.9567], ["N", 0.9086, 0.431, 0.716], ["N", 0.5576, 0.12, 0.2489], ["Ti", 0.1401, 0.6626, 0.4339], ["O", 0.391, 0.8411, 0.4934], ["O", 0.4477, 0.905, 0.2863], ["Si", 0.6917, 0.0816, 0.2952], ["Ti", 0.3877, 0.077, 0.7164], ["Si", 0.325, 0.958, 0.4627], ["N", 0.6405, 0.9935, 0.396], ["O", 0.8514, 0.1041, 0.9864], ["N", 0.8104, 0.8171, 0.44], ["O", 0.2378, 0.2615, 0.0981], ["O", 0.3345, 0.8494, 0.0895], ["O", 0.8008, 0.2907, 0.1047], ["Si", 0.831, 0.644, 0.1672], ["Ti", 0.3219, 0.5952, 0.2929], ["Si", 0.3776, 0.8377, 0.8199], ["Ti", 0.1429, 0.1291, 0.0896], ["O", 0.1592, 0.444, 0.6769], ["N", 0.1711, 0.7766, 0.5635], ["O", 0.8021, 0.9558, 0.7966], ["O", 0.1271, 0.1474, 0.337], ["O", 0.3312, 0.4541, 0.2172], ["N", 0.2992, 0.6129, 0.4538], ["N", 0.4071, 0.071, 0.4295], ["O", 0.2683, 0.9954, 0.5845], ["O", 0.7914, 0.3897, 0.4798], ["O", 0.954, 0.2996, 0.9495], ["N", 0.1795, 0.639, 0.265], ["Si", 0.6768, 0.8629, 0.4461], ["Si", 0.7785, 0.0028, 0.922], ["Si", 0.5305, 0.5349, 0.7446], ["Ti", 0.1926, 0.8959, 0.0489], ["N", 0.009, 0.7326, 0.3402], ["O", 0.7605, 0.8989, 0.0065], ["O", 0.9622, 0.6142, 0.1428], ["O", 0.3625, 0.2533, 0.2815], ["N", 0.706, 0.6056, 0.5277], ["N", 0.5925, 0.8357, 0.1438], ["O", 0.5322, 0.3026, 0.4115], ["Si", 0.5458, 0.1182, 0.9253], ["Si", 0.6745, 0.319, 0.0634], ["O", 0.6318, 0.8484, 0.5754], ["O", 0.2534, 0.8567, 0.8797], ["Si", 0.7415, 0.1802, 0.6516], ["Ti", 0.9103, 0.8495, 0.3199], ["Ti", 0.0041, 0.1483, 0.5868], ["Ti", 0.9319, 0.2898, 0.7962], ["O", 0.6031, 0.3651, 0.1681], ["O", 0.4669, 0.7981, 0.9172], ["O", 0.7512, 0.6102, 0.0512], ["O", 0.1472, 0.3486, 0.2824]]}, "run_times": ["r²SCAN and HSE06 on the channel's crystal in our DFT code (4 atoms): 11 s on 16 vCPUs (Intel Xeon).", "melt, quench and vibrations of the glass with PET-MAD, 6 runs (115 atoms): 1,496 to 3,101 s each on 4 vCPUs (AMD EPYC).", "r²SCAN relaxation of the glass in our DFT code, 6 runs (115 atoms): 349 to 1,073 s each on 16 vCPUs (Intel Xeon).", "levels of the glass in our DFT code, once with HSE06 and twice with dielectric-dependent PBE0, 6 runs (115 atoms): 582 to 804 s each on 16 vCPUs (Intel Xeon).", "melt and quench of the insulator on the channel with PET-MAD, 10 runs (296 atoms): 568 to 1,846 s each on 16 vCPUs (AMD EPYC, Intel Xeon).", "r²SCAN relaxation of the stack in our DFT code, 10 runs (386 atoms): 430 to 943 s each on 16 vCPUs (Intel Xeon)."]}